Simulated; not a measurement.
{"formula": "Sr4NiTaO8", "space_group": "Cmmm", "property": "effective masses", "method": {"name": "r²SCAN+U without spin–orbit coupling or phonons, as the bare bands' conductivity masses, averaged over each edge's carriers at 300 K", "program": "The DFT code and BoltzTraP2 26.3.1", "known_error": "We have no test on magnets, whose masses depend strongly on the functional and the U."}, "notes": ["A carrier's mass is the harmonic mean over directions.", "The distance to the next band is the least at one k-point, among the states within 0.1 eV of the edge.", "A density-of-states mass is that of one band with both spins which would hold as many carriers.", "The moments are held in their order, which a real crystal may have lost at 300 K. Another order, even of nearly the same energy, can halve or double a heavy mass.", "Values are capped at 50 mₑ. A heavier mass is only rough, and the interpolation's noise can make it far too light.", "These masses can depend strongly on the U, and with the same U two codes differed by a quarter in one of our tests. Real carriers in such a crystal may hop as small polarons, which are left out.", "Coordinates of k are in the reciprocal axes of the conventional cell.", "The remaining notes are on the crystal's structure and ground state.", "In our tests on oxides, the gap in r²SCAN with a U missed measured ones by 0.5 eV on average, and was about as often too wide as too narrow.", "r²SCAN+U can choose the wrong magnetic order, or give one to a crystal that really has none."], "caution": "Some of these results are doubtful; see the notes after them.", "structure": {"cell": {"a": 5.574, "b": 12.463, "c": 5.556}, "sites": [["Sr", "4i", 0, 0.354, 0], ["Sr", "4j", 0, 0.1422, 0.5], ["Ni", "2a", 0, 0, 0], ["Ta", "2c", 0.5, 0, 0.5], ["O", "4i", 0, 0.1562, 0], ["O", "4j", 0, 0.3381, 0.5], ["O", "8o", 0.2524, 0, 0.2515]], "relaxed_in": "r²SCAN+U (U = 2.4 eV on Ni)", "starting_structure": "a calculated one, made by putting other elements into a structure from the Materials Project or the Crystallography Open Database and relaxing it with the learned potential PET-OMat"}, "values": {"electron_mass_mₑ": 1.2, "electron_masses_by_direction_mₑ": {"along a": 0.85, "along c": 0.88, "along b": 5.0}, "electron_density_of_states_mass_mₑ": 1.5, "effective_density_of_conduction_states_at_300_K_per_cm3": 4.7e+19, "conduction_bottom_at": "Γ", "distance_to_the_next_conduction_band_of_its_spin_eV": 3.4, "distance_to_the_conduction_bottom_of_the_other_spin_eV": 1.92, "hole_mass_mₑ": 0.73, "hole_masses_by_direction_mₑ": {"along c": 0.48, "along a": 0.49, "along b": "over 50"}, "hole_density_of_states_mass_mₑ": 2.0, "effective_density_of_valence_states_at_300_K_per_cm3": 7.2e+19, "valence_top_at": "zone-boundary point k = (0, 0, 0.5)", "distance_to_the_next_valence_band_of_its_spin_eV": 0.6, "distance_to_the_valence_top_of_the_other_spin_eV": 0.7}, "ground_state": {"method": "r²SCAN+U", "program": "dft", "energy_above_hull_meV_per_atom": 0, "magnetic_order": "ferromagnetic", "kind_of_order_is_decided_in_this_method": false}, "notes_on_the_results": {"notes": ["Holes, whose edge lies at the zone-boundary point k = (0, 0, 0.5): 0.48 mₑ along c, 0.49 along a and 450 along b, with a harmonic mean of 0.73. Their density-of-states mass, that of one band with both spins which would hold as many carriers as all their valleys do, is 2.01 mₑ. At the edge's own wavevector, the next band of its spin lies 1.05 eV lower. Among the states within 0.1 eV of the edge, that vertical distance falls to about 0.60 eV. The other spin's edge lies about 0.70 eV lower.", "The gap of these bands, 0.35 eV, is well under HSE06's, 1.78, but HSE06 can overstate the gaps of such compounds, so either may be the nearer.", "The real crystal may be a metal, without these band edges.", "The remaining notes are on the crystal's structure and ground state.", "The magnetic order is undecided, since the lowest states are too close to rank with confidence."]}, "run_times": {"this_property": ["r²SCAN+U single point with band energies, 6 runs (14 atoms, 256 k-points, spin-polarised): from 19 s (bands at 58 k-points) to 64 s (bands at 320 k-points) on 16 vCPUs (AMD EPYC), summing to 4.1 min.", "BoltzTraP2, band interpolation and Boltzmann transport (14 atoms, 2 bands, 811 irreducible k-points): 26 s on 4 vCPUs (AMD EPYC).", "Together these used 67 vCPU-minutes."]}}